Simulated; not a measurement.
{"formula": "V8Fe", "space_group": "I4/mmm", "property": "magnetic ground state among collinear orders", "method": {"name": "r²SCAN", "program": "dft", "known_error": "On metals of V to Ni other than oxides and halides in our tests, it told rightly whether a magnet has a net moment or is an antiferromagnet in 82 of 96, made strong magnets' net moments 14% too large on average, and gave moments to 13 of 22 that have no magnetic order."}, "notes": ["The moments are spins alone, and a site's is that within a sphere whose radius is about 0.4 of its atom's shortest bond.", "A label such as V1 counts that element's sites, in the structure's order.", "Moments that are too large can reverse the polarisation's sign, as they do in iron.", "r²SCAN puts the magnetic metals Cr, Fe and Co too low in energy beside many of their compounds, so one that has been made can seem unstable, most of all where that element is among its competing phases.", "In our tests r²SCAN made most magnetic metals' net moments too large, a few by over half. A weak moment can be several times too large, and even a large one may not be real."], "caution": "Some of these results are doubtful; see the notes after them.", "values": {"magnetic_order": "ferrimagnetic", "kind_of_order_is_decided_in_this_method": true, "net_moment_μB_per_formula_unit": 1.69, "magnetisation_T": 0.17, "site_moments_μB": {"V1": 0.53, "V2": 0.13, "Fe": -1.64}, "spin_polarisation_at_fermi_level_percent": -12, "list_of_orders": [{"order": "parallel spins on Fe with V1 opposed", "energy_meV_per_magnetic_atom": 0}, {"order": "spins opposed in none of the Fe–Fe pairs at 2.95 Å and all at 6.45 Å", "energy_meV_per_magnetic_atom": 9.2}, {"order": "spins opposed in all of the Fe–Fe pairs at 2.95 Å and half at 6.45 Å (0.5 μB on Fe)", "energy_meV_per_magnetic_atom": 18.0}, {"order": "spins opposed in all of the Fe–Fe pairs at 2.95 Å and half at 6.45 Å (0.6 μB on Fe)", "energy_meV_per_magnetic_atom": 18.1}]}, "structure": {"cell": {"a": 8.884, "c": 2.951}, "sites": [["V", "8h", 0.3361, 0.3361, 0], ["V", "8i", 0.333, 0, 0], ["Fe", "2a", 0, 0, 0]], "relaxed_in": "r²SCAN", "starting_structure": "a calculated one from the Open Quantum Materials Database"}, "ground_state": {"method": "r²SCAN", "program": "dft", "energy_above_hull_meV_per_atom": 2}, "notes_on_the_results": {"notes": ["By their coarse meshes of k-points, the list's energies can be several meV off.", "The polarisation is averaged over about 0.1 eV, and is negative since it favours the minority spin.", "Spins are opposed in all of the Fe–V1 pairs at 2.53 Å and in none of the V1–V1 pairs at 2.62 Å.", "This is the lowest state found from 16 collinear starts. The list's distances and energies, per magnetic atom, are from rougher runs with fewer k-points, on the structure relaxed from parallel spins. With the two compared states relaxed and with the full k-points, the best other state whose large spins aren't parallel lies 8.2 meV per magnetic atom higher. The list leaves out the state without moments, which lies at +21. The atoms that count as magnetic here are half of the V and all of the Fe."]}}